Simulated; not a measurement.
{"formula": "YPtGa6", "space_group": "P4/mmm", "property": "Bader charges", "method": {"name": "r²SCAN, with Bader's analysis of the density", "program": "our DFT code", "known_error": "In our tests on over 100 crystals, our DFT code's and VASP's mean charges of an element differed by 0.01 e in the median, and by about 0.3 e at most, in perchlorates, where our DFT code's match a calculation with all the electrons."}, "notes": ["Sites are numbered by element in the order of the structure's list, and are given only where an element's atoms differ by 0.05 e or more.", "A Bader charge is not an oxidation state: in a salt it's usually smaller, and in an alloy it also counts how the atoms share the space.", "Our own script averages the atoms' charges, and gives any maximum of the density on a bond between two like atoms of a non-metal or metalloid to those atoms.", "Electrons between the atoms, as in an electride, count as an atom's unless the density has a maximum there.", "The values leave out spin–orbit coupling."], "values": {"mean_charges_e": {"Y": 1.68, "Pt": -1.41, "Ga": -0.05}, "charges_of_unlike_sites_e": {"Ga1": -0.65, "Ga2": 0.26}, "mean_basin_volumes_Å3": {"Y": 17.5, "Pt": 23.1, "Ga": 17.7}}, "structure": {"cell": {"a": 4.263, "c": 8.088}, "sites": [["Y", "1a", 0, 0, 0], ["Pt", "1b", 0, 0, 0.5], ["Ga", "2h", 0.5, 0.5, 0.1471], ["Ga", "4i", 0, 0.5, 0.3259]], "relaxed_in": "r²SCAN", "starting_structure": "a calculated one from the Alexandria database"}, "ground_state": {"method": "r²SCAN", "program": "our DFT code", "energy_above_hull_meV_per_atom": 15, "magnetic_order": "none"}, "run_times": {"this_property": ["Our DFT code, r²SCAN single point with Bader charges (8 atoms, 576 k-points): 38 s on 4 vCPUs (AMD EPYC)."]}}